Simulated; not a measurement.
{"formula": "LiLaSbH", "space_group": "P4/nmm", "property": "refractive index and optical absorption", "method": {"name": "r²SCAN by independent particles, moved to HSE06's gap, without excitons, local fields, phonons or spin–orbit coupling", "program": "dft", "known_error": "In our tests on 54 crystals with direct gaps over 1.2 eV, it missed the refractive index measured below the gap by 3% on average, while Abbe numbers were about a quarter too high, and absorption near the edge was often only half the measured."}, "notes": ["If p, d or f levels of Sb form a band edge, spin–orbit coupling mixes them, which can brighten a weak or forbidden transition, though not one that parity forbids, and can shrink the spread between polarisations. r²SCAN misplaces the f levels of La, so the transitions from or to them are unreliable."], "caution": "Some of these results are doubtful; see the notes after them.", "values": {"refractive_index_at_long_wavelengths": 3.7, "electronic_permittivity": 13.7, "refractive_index_at_589_nm": 4.28, "refractive_index_at_589_nm_by_polarisation": {"across c": 4.52, "along c": 3.86}, "birefringence_at_long_wavelengths": 0.15, "birefringence_at_589_nm": 0.657, "abbe_number": null, "onset_of_direct_absorption_at_1_per_μm_eV": 1.12, "onset_above_band_gap_eV": 0.73, "onset_of_direct_absorption_at_10_per_μm_eV": 1.42, "direct_absorption_at_589_nm_per_μm": 40, "efficiency_of_an_ideal_solar_cell_0.5_μm_thick_by_direct_absorption_percent": 5.9}, "structure": {"origin_choice": 2, "cell": {"a": 4.385, "c": 8.389}, "sites": [["Li", "2a", 0.75, 0.25, 0], ["La", "2c", 0.25, 0.25, 0.3627], ["Sb", "2c", 0.25, 0.25, 0.7909], ["H", "2b", 0.75, 0.25, 0.5]], "relaxed_in": "r²SCAN", "starting_structure": "a calculated one from the Alexandria database"}, "ground_state": {"method": "r²SCAN", "program": "dft", "energy_above_hull_meV_per_atom": 21, "magnetic_order": "none"}, "notes_on_the_results": {"notes": ["The least direct gap is 0.43 eV, as in HSE06. The band gap in HSE06 is 0.39 eV, and without phonons nothing is absorbed between the two.", "The transition across r²SCAN's least direct gap, at Z, is forbidden or nearly so: its Kane energy 2|p|²/m is under 0.01 eV. The first transition at that point whose mean Kane energy is 1 eV or more lies 1.24 eV higher.", "Direct absorption that is under 1 per μm, but can still matter in a thick piece, begins at the least direct gap of 0.43 eV.", "Some polarisation reaches 1 per μm at 1.10 eV, and at 1.19 eV all of them do, a spread of 0.09 eV. By axis, it is first reached at 1.10 eV across c and 1.19 eV along c.", "Up to 7 eV, the mean ε₂, smoothed by 0.1 eV, has a peak of 17 at 2.6 eV.", "Light of 589 nm lies above the direct gap, so the index there is the real part of a complex one, which we haven't tested and which can change fast with the wavelength. The mean index doesn't rise from 656 nm to 486, where it is 4.32 and 3.81, so it has no Abbe number.", "Sunlight (AM1.5G) offers 67.0 mA/cm² above the band gap of 0.39 eV, of which a film 500 nm thick on a mirror, with no reflection at its front, absorbs 45.5. With only the radiative loss of a perfect absorber with that gap, a film's efficiency would be 5.9%.", "Spin–orbit coupling, which is left out, narrows the least direct gap by 0.07 eV, and may move the onsets by as much.", "The onsets share the error of HSE06's gap. In our tests on 27 semiconductors to which it gave under 1 eV, HSE06 missed the measured gap by 0.2 eV on average.", "The remaining notes are on the crystal's structure and ground state.", "The crystal lies 21 meV per atom above another structure of this formula, one from our own calculations in space group P-6m2.", "In r²SCAN, a gap as narrow as this crystal's is often half the real one, or less."]}, "run_times": {"this_property": ["HSE06 single point with band energies (8 atoms, 108 k-points, bands at 3 k-points): 9 s on 16 vCPUs (AMD EPYC).", "r²SCAN single point with independent-particle optics (8 atoms, 192 k-points, 48-point k-mesh for the optics, 86 bands, k·p interpolation between the k-points): 41 s on 4 vCPUs (Intel Xeon).", "r²SCAN single point with independent-particle optics (8 atoms, 192 k-points, 1 k-point for the optics, 35 empty bands): 16 s on 4 vCPUs (Intel Xeon).", "Together these used 6.2 vCPU-minutes."]}}